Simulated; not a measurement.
{"formula": "Sc3P2", "space_group": "Pnma", "property": "vacancy", "of": {"defect": "P vacancy", "site": ["P", "4c", 0.1273, 0.25, 0.2941], "charge": 0}, "method": {"name": "r²SCAN supercell, relaxed in a fixed cell", "program": "dft", "known_error": "In 25 pure metals the vacancy's energy was 0.3 eV from the measured one on average and up to 1.1 eV off; no alloy or metallic compound was checked, and of magnetic compounds only two oxides, whose O vacancies were 0.3 and 0.9 eV too high."}, "notes": ["It is in a supercell of 80 atoms that repeats every 10.3 Å.", "In the compound the chemical potential of P is at most its element's, and wherever it is lower, the vacancy costs less by as much.", "An element's sites are numbered in the order in which the structure lists them."], "structure": {"cell": {"a": 6.948, "b": 3.773, "c": 14.422}, "sites": [["Sc", "4c", 0.0082, 0.25, 0.1033], ["Sc", "4c", 0.1625, 0.25, 0.723], ["Sc", "4c", 0.3645, 0.25, 0.9316], ["P", "4c", 0.1273, 0.25, 0.2941], ["P", "4c", 0.2557, 0.25, 0.5421]], "relaxed_in": "r²SCAN", "starting_structure": "a calculated one from the Materials Project"}, "values": {"formation_energy_with_its_atom_put_in_its_element_eV": 4.49, "the_same_with_no_atom_moved_eV": 4.62, "element_as": "black P (space group Cmce; measured enthalpies usually start from red P or else from white P, which lies higher)", "change_of_net_moment_muB": 0.0}, "ground_state": {"method": "r²SCAN", "program": "dft", "energy_above_hull_meV_per_atom": 0, "magnetic_order": "none"}, "notes_on_the_results": {"notes": ["Of the sites that DFT relaxed, the cheapest is P1.", "Relaxing moves the nearest atoms: 8 Sc by between 0.06 Å inwards and 0.11 Å outwards.", "A learned potential (PET-OMat) gave DFT its first guesses, and found no other low minimum by pushing the atoms around this vacancy. Also relaxed: P2, 0.11 eV higher (its largest move is Sc's 0.10 Å)."]}, "run_times": {"this_property": ["The learned potential PET-OMat, relaxations of a supercell with a vacancy (79 atoms, 2 defect positions): 61 s on 16 vCPUs (AMD EPYC).", "r²SCAN relaxation in a fixed cell, 4 runs (16 k-points, 4 steps): from 50 s (80 atoms) to 2.8 min (79 atoms, spin-polarised) on 16 vCPUs (AMD EPYC), summing to 5.5 min.", "r²SCAN single point, 9 runs: from 22 s (20 atoms, 432 k-points) to 12 min (79 atoms, 108 k-points, spin-polarised) on 16 vCPUs (AMD EPYC), summing to 37 min.", "r²SCAN single point (20 atoms, 64 k-points): 18 s on 4 vCPUs (AMD EPYC).", "Together these used 12 vCPU-hours.", "Its runs, timed or not, include those on the perfect crystal, but not any shared ones behind its element's energy."]}}